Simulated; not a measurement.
{"formula": "LaIr6Ge6", "space_group": "P6/mmm", "property": "relaxed structure and formation energy", "method": {"name": "r²SCAN", "program": "our DFT code", "known_error": "On alloys and other crystals with few anions or none in our tests, it missed measured formation enthalpies by 0.05 eV per atom and volumes by 1.5% on average. Its competing phases and elements may have used any of our builds. Put on one zero, their energies agreed within 0.13 meV per atom in nine of ten, but about one magnetic run in fifty ended in another state."}, "notes": ["A learned potential took the relaxation's first steps, and DFT finished it. No distortion of lower symmetry was looked for, except any that an order of spins or orbitals brings, so the crystal may be unstable against one.", "The values with spin–orbit coupling rest on a further run, with no atom moved. All the others leave it out. In our tests on six compounds, our DFT code and VASP differed by 0.01 eV per atom on average in the coupling's effect on the formation energy.", "The hull is built from a list of measured and predicted phases of these elements, in the same method. Most of those were relaxed by a learned potential and then loosely by DFT, which in a few left the potential's cell as it was.", "In our tests the cohesive energies of 22 transition metals missed by 0.4 eV per atom on average, and a compound carries its elements' errors in proportion.", "The states at the Fermi level are averaged over about 0.1 eV.", "A label such as Ge1 counts that element's sites, in the structure's order.", "The formation energy is relative to double hcp La, fcc Ir and diamond Ge.", "Our list of phases has no other structure of this formula, so none was compared."], "values": {"formation_energy_eV_per_atom": -0.338, "energy_above_hull_meV_per_atom": 203, "cohesive_energy_eV_per_atom": 5.72, "band_gap_eV": 0.0, "states_at_fermi_level_per_eV_per_atom": 0.24, "unenhanced_sommerfeld_coefficient_mJ_per_K2_per_mol_of_atoms": 0.57, "density_g_per_cm3": 13.47, "volume_Å3_per_atom": 16.39, "magnetic_order": "none", "formation_energy_with_spin_orbit_eV_per_atom": -0.31, "band_gap_with_spin_orbit_eV": 0.0, "states_at_fermi_level_with_spin_orbit_per_eV_per_atom": 0.3, "dimensions_of_bonding": 3, "is_polar": false, "nearest_neighbours_Å": {"Ge–Ge": 2.43, "Ir–Ge": 2.53, "La–Ge": 2.76}, "neighbours": {"La": "8 Ge (2 at 2.76 and 6 at 3.21 Å, the nearest two 180° apart) and 12 Ir at 3.44 Å", "Ir": "6 Ge (2 at 2.53, 2 at 2.58 and 2 at 2.88 Å), 4 Ir at 2.78 Å and 2 La at 3.44 Å", "Ge1": "6 Ir at 2.58 Å, 3 La at 3.21 Å and 3 Ge at 3.21 Å", "Ge2": "6 Ir at 2.53 Å [distorted trigonal prism]", "Ge3": "1 Ge at 2.43 Å, 1 La at 2.76 Å and 6 Ir at 2.88 Å"}, "lowest_mixture_of_other_formulas": [{"formula": "IrGe", "space_group": "Pnma", "share_of_atoms": 0.615, "formation_energy_eV_per_atom": -0.335, "structure_is_from": "the Materials Project"}, {"formula": "LaIr2Ge2", "space_group": "P4/nmm", "share_of_atoms": 0.385, "formation_energy_eV_per_atom": -0.869, "structure_is_from": "the Materials Project"}], "energy_above_that_mixture_meV_per_atom": 203}, "structure": {"cell": {"a": 5.56, "c": 7.959}, "sites": [["La", "1a", 0, 0, 0], ["Ir", "6i", 0.5, 0, 0.2544], ["Ge", "2c", "1/3", "2/3", 0], ["Ge", "2d", "1/3", "2/3", 0.5], ["Ge", "2e", 0, 0, 0.3472]], "relaxed_in": "r²SCAN", "before_relaxation": {"source": "a guess, made by putting other elements into a known structure and scaling its cell", "space_group": "P6/mmm", "cell": {"a": 5.418, "c": 8.358}, "sites": [["La", "1a", 0, 0, 0], ["Ir", "6i", 0.5, 0, 0.2508], ["Ge", "2c", "1/3", "2/3", 0], ["Ge", "2d", "1/3", "2/3", 0.5], ["Ge", "2e", 0, 0, 0.3421]]}}, "notes_on_the_results": {"notes": ["No lower state came from starting with parallel spins."]}, "run_times": {"relaxation_and_ground_state": ["The learned potential PET-MAD, first guess at the structure, which DFT may not use (13 atoms): 17 s on 4 vCPUs (AMD EPYC).", "Our DFT code, r²SCAN single point, 5 runs (13 atoms): from 10 s (245 k-points, light settings) to 20 s (245 k-points, spin-polarised, light settings) on 4 vCPUs (AMD EPYC), summing to 66 s.", "Our DFT code, r²SCAN relaxation (13 atoms, 245 k-points, 6 steps): 7 s on 16 vCPUs (AMD EPYC).", "Our DFT code, r²SCAN single point with band energies (13 atoms, 245 k-points, bands at 109 k-points): 9 s on 16 vCPUs (AMD EPYC).", "Our DFT code, r²SCAN single point with density of states (13 atoms, 108 k-points, 864-point k-mesh for the density of states): 13 s on 4 vCPUs (AMD EPYC).", "Our DFT code, r²SCAN+SOC single point with density of states (13 atoms, 108 k-points, 864-point k-mesh for the density of states): 31 s on 16 vCPUs (AMD EPYC).", "Together these used 19 vCPU-minutes."]}}